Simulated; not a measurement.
{"material": "amorphous Hf₇₉Ta₁₂Si₉ oxide", "family": "amorphous high-κ oxides", "design": {"base": "Hf", "second": "Ta", "second_percent": 12, "third": "Si", "third_percent": 9, "fourth": null, "fourth_percent": 0, "nitrogen": 0}, "nominal_atomic_percent": {"Hf": 25.82, "O": 67.32, "Si": 2.94, "Ta": 3.92}, "method": "One cell of this glass, which learned potentials quenched from the melt and DFT then relaxed. One cell's values scatter about the glass's. Springs kept the hot anions from pairing. So fast a quench leaves more disorder than a real glass has, and the composition may really crystallise or unmix. VASP then calculated the cells in r²SCAN+rVV10 at one k-point, without spin. A cell counts as relaxed if no force is over 0.15 eV/Å. A learned potential proposes how the ions follow a strain or a field, and directions in which it slides are pinned. That can leave one cell's modulus a fifth too high. The moduli are Voigt's averages, an upper bound. Neighbours are counted within 1.32 times the cation's usual distance to its three nearest anions, and their means are over the cations. The mean bond length averages each kind of bond's median. The formation energy is from the elements' crystals and molecules, whose runs had their own cutoff and k-meshes, with no correction. The electrons' responses are plain r²SCAN's. The spectrum is of independent electrons on a finer mesh, with the empty bands raised by HSE06's shift. Tauc's line is fitted where α is 30,000 to 200,000 per cm, and no gap is given where it ends well below the cells' lowest transitions. The index is at 633 nm, from ε∞ in a finite field, with that spectrum's dispersion.", "check_against_measurements": {"summary": "Against measurements on dense films and bulk glasses of oxides and oxynitrides, this method's mean error, and its root-mean-square error in a change, were: density 1% low and 5% (45 cases); Young's modulus 18% low and 21% (29 cases); index 1% high and 3% (34 cases); dielectric constant κ 3% low and 37% (76 cases); Tauc gap 13% low and 23% (31 cases, and 1 with no value). Over amorphous materials of all sorts, they were 1% high and 2% for 50 bond lengths, and 1% high and 13% for 53 coordination numbers. No formation energy or thermal conductivity was compared.", "properties": {"density": {"bar": "met", "least_change_taken_as_resolved": "12%"}, "Young's modulus": {"bar": "missed, with an error in a change of 21% (23% among films), against a bar of 11% and 64% for predicting no change", "least_change_taken_as_resolved": "26%"}, "refractive index": {"bar": "missed, with an error in a change of 4.1% among films, against a bar of 3.5% and 19% for predicting no change", "least_change_taken_as_resolved": "7%"}, "dielectric constant κ": {"bar": "missed, with an error in a change of 37% (45% among films), against a bar of 15% and 90% for predicting no change", "least_change_taken_as_resolved": "57%"}, "Tauc gap": {"bar": "missed, with an error in a change of 23%, against a bar of 9% and 39% for predicting no change", "least_change_taken_as_resolved": "26%"}, "mean bond length": {"bar": "missed, with an error in a change of 2.7% among films, against a bar of 2% and 22% for predicting no change", "least_change_taken_as_resolved": "4%"}, "mean coordination number": {"bar": "missed, with an error in a change of 13% (15% among films), against a bar of 10% and 69% for predicting no change", "least_change_taken_as_resolved": "17%"}}}, "atoms_in_the_cell": {"Hf": 26, "O": 68, "Si": 3, "Ta": 4}, "density_g_per_cm3": 8.913, "youngs_modulus_gpa": 161.696, "mean_coordination": 6.364, "mean_bond_length_angstrom": 2.077, "formation_energy_ev_per_atom": -3.59, "bulk_modulus_gpa": 136.027, "shear_modulus_gpa": 62.101, "failures": [], "structure_from_the_learned_potential": {"cubic_cell_side_angstrom": 10.72, "positions_angstrom": {"Hf": [[3.207, 4.191, 9.222], [2.071, 2.1, 6.065], [4.509, 10.021, 5.724], [0.987, 9.164, 0.54], [4.942, 4.701, 5.747], [10.463, 3.584, 4.03], [8.619, 1.541, 10.188], [7.351, 3.825, 2.445], [7.878, 9.549, 1.252], [0.74, 6.279, 9.853], [9.929, 0.609, 3.176], [4.231, 2.55, 3.496], [7.607, 2.566, 5.348], [10.211, 6.473, 2.401], [10.014, 0.517, 6.624], [5.814, 10.371, 8.708], [9.997, 8.155, 5.577], [2.902, 10.103, 3.036], [1.978, 9.191, 8.15], [8.912, 8.884, 9.043], [6.183, 7.021, 8.58], [1.116, 1.572, 9.054], [0.974, 3.438, 0.999], [10.7, 4.536, 7.027], [8.48, 4.939, 10.096], [4.758, 1.547, 0.474]], "O": [[6.523, 1.557, 9.479], [8.213, 3.259, 8.863], [6.448, 4.018, 4.342], [2.336, 2.538, 10.452], [10.512, 2.502, 10.331], [1.239, 8.346, 6.506], [9.779, 0.516, 8.825], [4.951, 9.909, 3.518], [0.906, 4.901, 2.716], [6.084, 6.401, 6.495], [8.447, 7.634, 2.255], [0.335, 6.195, 5.88], [1.461, 0.295, 7.229], [5.38, 8.552, 9.752], [6.031, 8.817, 5.532], [10.226, 5.191, 0.491], [3.85, 3.014, 5.49], [8.609, 2.345, 3.543], [8.178, 1.057, 6.421], [9.023, 0.634, 1.295], [2.759, 3.343, 2.234], [6.647, 5.102, 9.199], [9.861, 5.434, 8.669], [3.83, 9.165, 7.464], [4.851, 3.281, 10.063], [6.028, 1.374, 4.164], [2.539, 6.78, 3.36], [9.601, 9.298, 7.196], [3.094, 0.82, 4.668], [6.172, 8.175, 1.399], [0.789, 7.242, 1.044], [9.226, 3.838, 5.74], [4.6, 4.368, 7.778], [8.111, 3.28, 0.652], [4.373, 6.317, 9.523], [0.152, 1.584, 4.911], [4.303, 0.193, 9.887], [2.208, 5.082, 0.268], [8.018, 7.086, 9.657], [0.19, 8.096, 9.118], [9.109, 4.905, 3.136], [6.418, 3.356, 6.738], [4.158, 4.717, 3.701], [7.616, 10.205, 10.029], [7.744, 10.201, 3.243], [0.219, 2.312, 2.47], [5.341, 0.544, 7.012], [7.07, 5.59, 1.464], [7.067, 8.769, 7.983], [8.278, 7.292, 5.446], [5.576, 2.924, 1.982], [0.888, 10.264, 2.321], [2.92, 8.88, 4.723], [9.959, 10.026, 4.794], [6.211, 0.345, 1.494], [0.161, 2.477, 7.406], [1.256, 3.847, 5.418], [2.447, 7.93, 9.871], [9.649, 9.069, 0.352], [4.308, 6.287, 1.402], [2.625, 2.591, 7.974], [3.057, 8.95, 1.359], [1.523, 10.441, 9.798], [0.231, 7.62, 3.846], [6.335, 6.837, 3.785], [3.375, 6.122, 5.905], [1.614, 5.165, 8.367], [3.648, 1.033, 2.092]], "Si": [[6.693, 7.395, 5.297], [6.233, 0.116, 3.139], [6.903, 7.002, 2.262]], "Ta": [[2.054, 7.125, 5.161], [6.224, 3.335, 8.614], [4.131, 7.709, 0.153], [2.995, 5.299, 2.348]]}}, "structure_relaxed_by_dft": {"cubic_cell_side_angstrom": 10.679, "positions_angstrom": {"Hf": [[3.211, 4.204, 9.192], [2.08, 2.098, 6.055], [4.514, 10.038, 5.67], [0.985, 9.12, 0.519], [4.928, 4.695, 5.722], [10.417, 3.566, 4.034], [8.578, 1.534, 10.137], [7.333, 3.78, 2.426], [7.83, 9.51, 1.223], [0.734, 6.26, 9.814], [9.889, 0.595, 3.153], [4.237, 2.549, 3.502], [7.544, 2.5, 5.334], [10.158, 6.442, 2.389], [9.998, 0.505, 6.594], [5.771, 10.344, 8.647], [9.965, 8.113, 5.559], [2.861, 10.051, 3.032], [2.021, 9.158, 8.127], [8.887, 8.88, 9.007], [6.16, 7.014, 8.54], [1.137, 1.561, 9.028], [0.972, 3.417, 1.003], [10.631, 4.509, 7.017], [8.434, 4.942, 10.075], [4.664, 1.567, 0.475]], "O": [[6.501, 1.558, 9.413], [8.203, 3.262, 8.835], [6.358, 3.911, 4.28], [2.369, 2.504, 10.447], [10.486, 2.493, 10.286], [1.245, 8.297, 6.519], [9.755, 0.486, 8.798], [4.9, 9.82, 3.474], [0.906, 4.886, 2.724], [6.055, 6.399, 6.461], [8.394, 7.587, 2.218], [0.318, 6.164, 5.859], [1.474, 0.292, 7.199], [5.366, 8.536, 9.7], [6.04, 8.824, 5.486], [10.179, 5.168, 0.508], [3.843, 3.006, 5.497], [8.562, 2.316, 3.538], [8.149, 1.032, 6.436], [8.965, 0.637, 1.287], [2.753, 3.326, 2.234], [6.629, 5.1, 9.143], [9.812, 5.444, 8.645], [3.889, 9.178, 7.451], [4.847, 3.299, 10.032], [5.974, 1.295, 4.176], [2.558, 6.797, 3.336], [9.58, 9.247, 7.164], [3.096, 0.817, 4.658], [6.103, 8.125, 1.375], [0.786, 7.208, 1.045], [9.17, 3.793, 5.722], [4.585, 4.356, 7.743], [8.088, 3.25, 0.643], [4.367, 6.286, 9.492], [0.161, 1.574, 4.887], [4.269, 0.203, 9.836], [2.192, 5.064, 0.27], [7.981, 7.086, 9.643], [0.201, 8.093, 9.118], [9.057, 4.876, 3.132], [6.447, 3.433, 6.696], [4.12, 4.706, 3.712], [7.564, 10.178, 9.977], [7.701, 10.124, 3.217], [0.199, 2.306, 2.458], [5.327, 0.621, 6.963], [7.039, 5.544, 1.43], [7.047, 8.751, 7.931], [8.253, 7.244, 5.393], [5.556, 2.882, 1.955], [0.868, 10.22, 2.3], [2.893, 8.872, 4.75], [9.938, 9.979, 4.771], [6.155, 0.327, 1.47], [0.172, 2.458, 7.38], [1.247, 3.841, 5.414], [2.458, 7.898, 9.829], [9.611, 9.06, 0.357], [4.313, 6.24, 1.399], [2.632, 2.582, 7.963], [3.05, 8.912, 1.351], [1.545, 10.403, 9.76], [0.245, 7.588, 3.823], [6.289, 6.788, 3.762], [3.361, 6.099, 5.896], [1.597, 5.131, 8.333], [3.611, 1.019, 2.114]], "Si": [[6.668, 7.384, 5.262], [6.184, 0.069, 3.106], [6.85, 6.952, 2.232]], "Ta": [[2.043, 7.104, 5.14], [6.207, 3.332, 8.568], [4.15, 7.693, 0.179], [2.975, 5.286, 2.343]]}}, "run_times": ["melt and quench on the learned potential PET-MAD-S 1.6 (with VASP's single points, to correct its pressure), 6 runs (101 atoms): 5,236 to 7,886 s each on 4 vCPUs (AMD EPYC).", "r²SCAN+rVV10 relaxation in VASP, 6 runs (101 atoms): 367 to 2,487 s each on 16 vCPUs (AMD EPYC).", "r²SCAN response to a field in VASP, 4 runs (101 atoms): 1,409 to 1,572 s each on 16 vCPUs (AMD EPYC).", "r²SCAN+rVV10 force constants in VASP, 4 runs (101 atoms): 543 to 903 s each on 16 vCPUs (AMD EPYC).", "r²SCAN+rVV10 elastic constants in VASP, 6 runs (101 atoms): 946 to 1,962 s each on 16 vCPUs (AMD EPYC, Intel Xeon).", "HSE06 levels in VASP, 4 runs (101 atoms): 276 to 334 s each on 16 vCPUs (AMD EPYC).", "r²SCAN optical spectrum in VASP, 4 runs (101 atoms): 590 to 1,024 s each on 16 vCPUs (AMD EPYC)."]}